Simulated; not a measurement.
{"film": "amorphous AlN", "guest": "Pd", "charge": "0", "method": "Plane-wave PAW DFT in our DFT code, at Γ, in fixed periodic cells with one added atom of the guest. Many starts were proposed by a learned potential, and r²SCAN found every structure here, with a cutoff of 330 eV, coarse grids and a held total spin. Energies are single points at those structures, with a free spin and the program's search for lower electronic states, in r²SCAN, r²SCAN+rVV10 and PBEsol at 570 eV, and in HSE06 and DD-PBE0 at 510 eV. (The cutoffs are smooth, and the program's warnings quote their upper ends, 10% higher.) Another method may prefer another site, spin or path than r²SCAN's. DD-PBE0 is PBE0 with 1/ε∞ of exact exchange, here 0.23. A full shell with a wide gap was tested for a magnetic state only in r²SCAN. There is no spin–orbit coupling, and no thermal or zero-point term. A cell's highest filled and lowest empty Kohn–Sham levels are given where they lie at the guest, shifted for its images, which can put them outside the gap.", "cells": "The film is modelled by 6 periodic cells, with no surface, which were chosen from 12 for a low energy and a wide gap. First the learned potential PET-MAD-S 1.6 quenched them from the melt at a median rate of about 100 K/ps, with springs to keep hot anions from pairing. r²SCAN, in an earlier build of our DFT code, then aged each by keeping whichever of over 100 local disturbances lowered it, and r²SCAN+rVV10 relaxed it to zero stress. This record uses 3 of them.", "check_against_measurements": "This film and charge haven't been checked. In the method's main check, which it missed, singly charged ions' barriers in SiO₂ and As₂Se₃ were about a quarter too low. Six looser comparisons were from 56% too low to 31% too high, and four disputed or doubtful measurements were missed by factors of 2 to 9.", "known_errors": "Cells' barriers scatter by a median 21% of their mean. A missed chain leaves a barrier too high, and a missed site too low. Searched twice as hard from another seed, 11 barriers under 2.8 eV moved by a mean of 7% (37% at worst). Higher ones are usually too high: 11 moved by a mean of 12% (39% at worst), mostly downwards. The RPA, at r²SCAN's structures, differed from 113 full shells' barriers by a mean of 4%, and VASP's r²SCAN from 14 barriers by 1%. In cells four times as large, 9 barriers at charge +1 moved by a mean of 1.4%, and 3 other saddles weren't found again. Real films have rarer and deeper traps, and other defects, than a few small cells do.", "film_alone": {"atoms_in_a_cell": {"Al": 54, "N": 54}, "density_g_per_cm3": 3.11, "r²SCAN_permittivity_at_Γ_as_a_median_of_three_cells": {"static": 9.71, "optical": 4.26}, "gap_at_Γ_eV": {"r²SCAN": 2.81, "r²SCAN+rVV10": 2.77, "PBEsol": 2.27, "HSE06": 3.54, "DD-PBE0": 4.12}}, "definitions": "A cell's barrier is the highest top on the lowest chain of hops found that takes the guest from its lowest site to a site at least 10 Å away, and counts from the lowest site. The search, in r²SCAN, pulled the guest from the low sites in many directions, ran elastic bands between some of them, converged the saddles that mattered, and relaxed to both sides of each. The other methods were run only at the first site and r²SCAN's one or two highest tops, so they can miss their own highest. It's that atom's own barrier, with no field and no other defect. The charge is the whole cell's, and the barrier has no correction for its images. The film's strain energy is that of its atoms as they stand, with the guest taken away, over the untouched film. Its lasting change compares the last site with the first, each emptied and relaxed. Two of the film's atoms count as bonded up to 0.33 Å over their covalent radii's sum, unless both are Si, Ge, B or P and they share two or more N, O or C neighbours. A bond is listed as broken or made only if their distance also changes by over 0.5 Å, and a metal's contacts with metals, Si or Ge aren't listed.", "this_charge's_mean_energy_over_the_stablest_at_mid-gap_eV": {"r²SCAN": 0.0, "HSE06": 0.0}, "methods_spread_percent_of_r²SCAN's": 5, "methods_agree_on_the_cells'_order": true, "by_cell": {"cell 1": {"search": "9 paths that a learned potential proposed, 586 pulls and 18 bands met 130 sites and 47 converged saddles, in 15,522 force calls, of which the last 4,915 gained little or nothing.", "r²SCAN": {"lowest_site": {"film's_bonds_changed": {"broken": {"Al–N": 5}, "made": {"Al–N": 5}}, "neighbours_Å": "N 2.06, N 2.10, Al 2.42, Al 2.49, Al 2.55", "guest's_Bader_charge_e": -0.46, "cell's_moment_μB": 0, "highest_filled_level": {"over_the_film's_valence_edge_eV": 0.88, "share_on_the_guest": 0.42}, "film's_strain_energy_eV": 0.55, "atoms_within_3.6_Å_of_the_guest_xyz": "N -1.31 -1.58 0.25; N 1.12 1.77 0.12; Al -1.50 -0.33 1.88; Al 1.79 0.67 1.59; Al 1.58 1.19 -1.61; Al 0.27 -2.59 0.39; Al -2.04 -1.08 -1.37; N 1.75 -0.76 -1.96; N -2.32 0.79 -1.27; N 0.01 0.50 2.81; Al 2.76 -1.22 -0.41; N -0.79 -1.51 -2.74; N 0.16 1.71 -2.75; Al 0.13 3.28 0.31; N 3.30 0.29 0.44; Al -1.44 2.28 -2.02; N 2.13 -2.67 0.58; N -2.85 0.84 1.79; Al 0.88 -2.34 -2.42; Al -0.18 0.06 -3.54"}, "highest_top": {"distance_from_the_lowest_site_Å": 6.8, "film's_bonds_changed_since_then": {"broken": {"Al–N": 6}, "made": {"Al–N": 6}}, "neighbours_Å": "N 2.02, Al 2.18, N 2.29, N 2.32, Al 2.54", "guest's_Bader_charge_e": -0.43, "cell's_moment_μB": 0, "highest_filled_level": {"over_the_film's_valence_edge_eV": 1.2, "share_on_the_guest": 0.52}, "film's_strain_energy_eV": 2.35, "atoms_within_3.6_Å_of_the_guest_xyz": "N -0.24 1.61 -1.20; Al 2.10 0.10 0.56; N -0.95 -1.96 -0.70; N -2.11 0.46 0.85; Al 0.25 -2.42 0.74; Al -1.55 2.08 0.03; N 2.04 -1.76 0.30; Al -2.55 -0.95 -0.35; Al -0.08 -1.61 -2.42; Al -1.58 -0.26 2.53; N -0.59 -1.89 2.44; N 2.06 1.05 2.15; Al -1.61 1.34 -2.39; N 1.65 -1.02 -2.56; Al 0.96 2.92 -1.32; N 3.21 0.92 -0.65; Al 0.87 3.04 1.56; N -2.98 0.07 -1.96; Al 2.54 0.72 -2.42"}, "hops": [{"top_eV": 2.49, "neighbours_at_the_top_Å": "N 2.25, Al 2.26, Al 2.28, N 2.32, N 2.34, Al 2.36, N 2.46, Al 2.61", "next_site_eV": 0.43, "neighbours_there_Å": "N 2.17, N 2.27, Al 2.46, Al 2.52, Al 2.56, N 2.59, Al 2.59, Al 2.74", "guest_moves_Å": 6.1, "film's_largest_move_Å": 0.2, "lesser_sites_passed": 2}, {"top_eV": 2.44, "neighbours_at_the_top_Å": "N 2.10, N 2.27, Al 2.31, Al 2.38, Al 2.38, N 2.44, N 2.63", "next_site_eV": 0.62, "neighbours_there_Å": "N 2.15, N 2.29, N 2.36, Al 2.50, Al 2.57, Al 2.60", "guest_moves_Å": 2.8, "film's_largest_move_Å": 1.4, "lesser_sites_passed": 3}, {"top_eV": 2.37, "neighbours_at_the_top_Å": "N 2.09, N 2.18, Al 2.21, Al 2.32, N 2.45, Al 2.46, N 2.56", "next_site_eV": 0.93, "neighbours_there_Å": "N 2.12, Al 2.25, N 2.33, Al 2.36, Al 2.41, N 2.42, N 2.44, Al 2.68, Al 2.80", "guest_moves_Å": 3.6, "film's_largest_move_Å": 1.4, "lesser_sites_passed": 1}, {"top_eV": 2.53, "neighbours_at_the_top_Å": "N 2.11, Al 2.32, N 2.44, Al 2.45, N 2.45, Al 2.46, N 2.48, Al 2.79, Al 3.15", "next_site_eV": 0.11, "neighbours_there_Å": "N 2.06, N 2.09, Al 2.23, N 2.44, Al 2.64", "guest_moves_Å": 6.2, "film's_largest_move_Å": 1.3, "lesser_sites_passed": 9}, {"neighbours_at_the_top_Å": "N 2.02, Al 2.18, N 2.29, N 2.32, Al 2.54", "next_site_eV": 0.22, "neighbours_there_Å": "N 2.09, Al 2.43, Al 2.46, N 2.58, Al 2.71, Al 2.79", "guest_moves_Å": 7.6, "film's_largest_move_Å": 1.9, "lesser_sites_passed": 6}, {"top_eV": 1.51, "top_is": "the highest point of a pull or a band, as no saddle converged", "neighbours_at_the_top_Å": "N 1.97, Al 2.13, N 2.42, Al 2.52, Al 2.60, Al 2.76", "next_site_eV": 1.27, "neighbours_there_Å": "N 2.10, Al 2.29, N 2.33, Al 2.50, N 2.63", "guest_moves_Å": 2.1, "film's_largest_move_Å": 0.8, "lesser_sites_passed": 2}], "film's_bonds_changed_at_the_end": {"broken": {"Al–N": 8}, "made": {"Al–N": 8}}, "lasting_change_in_the_film_eV": 0.84}}, "cell 2": {"search": "289 pulls and 21 bands met 65 sites and 15 converged saddles, in 7,249 force calls, of which the last 3,923 gained little or nothing.", "r²SCAN": {"lowest_site": {"film's_bonds_changed": {"broken": {"Al–N": 7}, "made": {"Al–N": 6}}, "neighbours_Å": "N 2.45, Al 2.49, N 2.59, Al 2.62, Al 2.65, Al 2.75, Al 3.10", "guest's_Bader_charge_e": -0.35, "cell's_moment_μB": 0, "film's_strain_energy_eV": 0.04, "atoms_within_3.6_Å_of_the_guest_xyz": "N -0.54 0.41 -2.35; Al -0.41 -2.41 -0.43; N 0.02 1.54 2.08; Al 0.45 1.92 -1.72; Al 1.90 0.75 1.69; Al -1.28 2.26 0.88; N -2.52 0.65 1.08; N 0.99 -2.55 0.96; N 1.58 -1.73 -1.83; N 2.94 -0.37 0.44; Al -1.43 0.45 2.69; Al 2.73 -0.33 -1.43; Al 0.17 -1.31 -2.86; N -0.60 3.02 -0.73; N -2.09 -2.36 0.49; N 2.26 1.55 -1.66; Al -3.14 -0.84 0.05; Al -2.29 1.14 -2.03; Al 0.85 -1.82 2.74; N -0.92 -1.28 3.13"}, "highest_top": {"distance_from_the_lowest_site_Å": 2.9, "film's_bonds_changed_since_then": {"broken": {"Al–N": 2}, "made": {"Al–N": 1}}, "neighbours_Å": "N 1.97, N 2.18, Al 2.20, Al 2.40, N 2.67", "guest's_Bader_charge_e": -0.55, "cell's_moment_μB": 0, "highest_filled_level": {"over_the_film's_valence_edge_eV": 0.83, "share_on_the_guest": 0.44}, "film's_strain_energy_eV": 2.73, "atoms_within_3.6_Å_of_the_guest_xyz": "N 0.23 0.19 1.95; N 0.88 1.09 -1.66; Al -2.14 -0.49 0.03; Al 1.94 -0.38 -1.37; Al 2.04 0.52 1.61; N -0.28 -2.37 -1.19; Al -0.86 1.29 -2.17; N -2.21 -0.03 -1.81; Al 0.33 -1.52 2.41; N 2.84 -0.55 0.23; Al 1.78 2.42 -0.73; N 1.93 2.31 1.14; Al -0.95 -3.18 0.23; Al -1.62 -1.72 -2.36; N -3.34 0.17 1.22"}, "hops": [{"top_eV": 2.1, "neighbours_at_the_top_Å": "N 1.97, N 2.18, Al 2.20, Al 2.40, N 2.67", "next_site_eV": 1.06, "neighbours_there_Å": "N 2.08, N 2.12, Al 2.25, Al 2.45, N 2.50, Al 2.52, N 2.65", "guest_moves_Å": 3.7, "film's_largest_move_Å": 1.0}, {"top_eV": 1.67, "neighbours_at_the_top_Å": "N 2.04, N 2.40, Al 2.43, Al 2.47, Al 2.48, N 2.54, Al 2.58, Al 3.12", "next_site_eV": 0.7, "neighbours_there_Å": "N 2.12, N 2.13, Al 2.44, Al 2.50, Al 2.57, Al 2.62, Al 2.64, Al 2.69, Al 3.01", "guest_moves_Å": 2.7, "film's_largest_move_Å": 1.0, "lesser_sites_passed": 1}, {"top_eV": 1.89, "neighbours_at_the_top_Å": "N 2.12, N 2.13, Al 2.43, Al 2.49, Al 2.60, Al 2.61, Al 2.70, Al 3.06", "next_site_eV": 1.03, "neighbours_there_Å": "N 2.10, N 2.11, Al 2.39, Al 2.48, Al 2.60, Al 2.67, Al 3.06", "guest_moves_Å": 0.0, "film's_largest_move_Å": 2.0, "lesser_sites_passed": 1}, {"top_eV": 1.48, "neighbours_at_the_top_Å": "N 2.25, N 2.27, Al 2.29, Al 2.38, Al 2.57, N 2.66, Al 2.96, Al 3.14", "next_site_eV": 0.8, "neighbours_there_Å": "N 2.22, N 2.26, Al 2.26, N 2.29, Al 2.57, Al 2.63", "guest_moves_Å": 2.4, "film's_largest_move_Å": 0.7}, {"top_eV": 1.63, "neighbours_at_the_top_Å": "Al 2.29, N 2.34, N 2.35, Al 2.39, N 2.42, Al 2.48", "next_site_eV": 0.39, "neighbours_there_Å": "Al 2.39, N 2.43, N 2.48, Al 2.53, N 2.60, Al 2.71, Al 2.77", "guest_moves_Å": 4.1, "film's_largest_move_Å": 0.7, "lesser_sites_passed": 1}, {"top_eV": 1.95, "neighbours_at_the_top_Å": "N 2.12, N 2.20, Al 2.32, Al 2.34, Al 2.36, N 2.61, N 2.65, N 2.70, Al 2.71", "next_site_eV": 1.7, "neighbours_there_Å": "N 2.19, N 2.21, Al 2.29, Al 2.39, N 2.56, Al 2.56, Al 2.60, Al 2.61, N 2.67", "guest_moves_Å": 4.3, "film's_largest_move_Å": 0.5, "lesser_sites_passed": 1}], "film's_bonds_changed_at_the_end": {"broken": {"Al–N": 6}, "made": {"Al–N": 7}}, "lasting_change_in_the_film_eV": 0.13}}, "cell 3": {"search": "5 paths that a learned potential proposed, 442 pulls and 18 bands met 103 sites and 38 converged saddles, in 11,776 force calls, of which the last 4,649 gained little or nothing.", "r²SCAN": {"lowest_site": {"film's_bonds_changed": {"broken": {"Al–N": 1}}, "neighbours_Å": "N 2.13, N 2.15, Al 2.46, Al 2.96, Al 3.06", "guest's_Bader_charge_e": -0.41, "cell's_moment_μB": 0, "film's_strain_energy_eV": 0.79, "atoms_within_3.6_Å_of_the_guest_xyz": "N -2.00 -0.70 -0.20; N 2.07 0.41 -0.37; Al -0.46 -0.34 -2.39; Al -1.60 -1.83 1.19; Al 1.51 1.66 -1.64; Al 2.27 -1.31 -0.97; N -0.96 -0.82 2.59; Al -0.44 2.84 0.71; Al 0.63 -1.74 2.44; N 0.96 -1.56 -2.52; Al -3.00 0.88 0.06; N -1.99 2.39 -0.37; N 0.03 1.39 -2.83; Al 2.99 0.54 1.19; N 1.04 3.11 -0.49; N 2.13 -0.56 2.50; N -0.07 -3.06 1.37; Al -1.61 0.85 2.95; N -0.35 2.33 2.55; Al 1.23 1.39 2.94; Al -2.71 -1.73 -1.50; Al -1.34 2.54 -2.13"}, "highest_top": {"distance_from_the_lowest_site_Å": 6.6, "film's_bonds_changed_since_then": {"broken": {"Al–N": 1}, "made": {"Al–N": 1}}, "neighbours_Å": "N 2.05, N 2.16, Al 2.35, Al 2.37, Al 2.42, N 2.48", "guest's_Bader_charge_e": -0.53, "cell's_moment_μB": 0, "highest_filled_level": {"over_the_film's_valence_edge_eV": 0.22, "share_on_the_guest": 0.36}, "film's_strain_energy_eV": 1.93, "atoms_within_3.6_Å_of_the_guest_xyz": "N 1.53 -0.41 1.30; N -2.03 -0.61 0.40; Al -1.86 0.37 -1.39; Al 2.35 -0.17 -0.30; Al -0.94 -2.14 0.65; N -0.48 1.72 -1.73; Al 0.82 1.11 2.19; N 1.94 -0.43 -2.10; Al -2.00 0.34 2.09; Al 0.87 0.99 -2.70; Al 0.26 2.97 -0.52; N -1.43 -1.08 -2.45; N 0.37 2.72 1.38; N -0.52 0.44 3.21"}, "hops": [{"top_eV": 3.06, "neighbours_at_the_top_Å": "N 2.10, Al 2.35, N 2.41, Al 2.56, N 2.62", "next_site_eV": 2.26, "neighbours_there_Å": "N 2.17, N 2.17, Al 2.30, N 2.38, Al 2.39, Al 2.47, N 2.55, Al 2.56, Al 2.58", "guest_moves_Å": 5.0, "film's_largest_move_Å": 0.8, "lesser_sites_passed": 4}, {"top_eV": 2.77, "neighbours_at_the_top_Å": "N 2.15, N 2.17, Al 2.29, N 2.37, Al 2.38, Al 2.51, Al 2.52, Al 2.55, N 2.56", "next_site_eV": 2.14, "neighbours_there_Å": "N 2.04, N 2.15, Al 2.29, Al 2.43", "guest_moves_Å": 2.5, "film's_largest_move_Å": 1.4, "lesser_sites_passed": 1}, {"top_eV": 3.05, "neighbours_at_the_top_Å": "Al 2.15, N 2.17, N 2.18, N 2.38, Al 2.44, Al 2.46, Al 2.53", "next_site_eV": 2.41, "neighbours_there_Å": "N 2.05, N 2.17, Al 2.27, Al 2.40, Al 2.54, Al 2.56, Al 2.69, N 2.69", "guest_moves_Å": 2.4, "film's_largest_move_Å": 1.3, "lesser_sites_passed": 1}, {"top_eV": 3.1, "neighbours_at_the_top_Å": "N 2.05, N 2.16, Al 2.35, Al 2.37, Al 2.42, N 2.48", "next_site_eV": 2.04, "neighbours_there_Å": "N 2.16, Al 2.31, Al 2.33, N 2.35, Al 2.58, N 2.63, Al 3.01", "guest_moves_Å": 2.9, "film's_largest_move_Å": 1.2, "lesser_sites_passed": 3}, {"top_eV": 3.08, "neighbours_at_the_top_Å": "N 2.04, N 2.36, Al 2.44, Al 2.46, N 2.49, Al 2.51, Al 2.56", "next_site_eV": 2.74, "neighbours_there_Å": "N 1.93, N 2.13, Al 2.27, Al 2.35, Al 2.75, Al 3.07", "guest_moves_Å": 1.9, "film's_largest_move_Å": 1.3, "lesser_sites_passed": 2}, {"top_eV": 2.97, "neighbours_at_the_top_Å": "N 1.94, N 2.14, Al 2.28, Al 2.35, Al 2.88, Al 2.90, Al 3.10", "next_site_eV": 1.49, "neighbours_there_Å": "N 2.03, N 2.05, Al 2.37, Al 2.38, Al 2.43, Al 2.44, Al 2.92", "guest_moves_Å": 1.9, "film's_largest_move_Å": 0.9, "lesser_sites_passed": 1}], "film's_bonds_changed_at_the_end": {"broken": {"Al–N": 2}, "made": {"Al–N": 2}}, "lasting_change_in_the_film_eV": 0.19}}}, "doubts": ["Some of these results are doubtful; see the notes after them."], "notes_on_the_results": {"doubts": ["In cell 1 the guest leaves the film damaged, so a lower way probably exists, which may be a collective one."]}, "run_times": ["further relaxations at one charge, in r²SCAN at the searches' cutoff, in our DFT code, 3 runs (109 atoms): 52 to 60 s each on one H100.", "a stretch of the search for hops, in r²SCAN at the searches' cutoff, in our DFT code, 6 runs (109 atoms): 281 to 862 s each on one H100.", "searches for saddles and their ends with a learned potential, and not DFT, 4 runs (109 atoms): 111 to 298 s each on one shared H100.", "saddles from proposed paths, in r²SCAN at the searches' cutoff, in our DFT code, 2 runs (109 atoms): 75 to 109 s each on one H100.", "bands that could complete a lower chain, in r²SCAN at the searches' cutoff, in our DFT code, 3 runs (109 atoms): 24 to 40 s each on one H100.", "single points in r²SCAN, with the search for lower states, in our DFT code, 12 runs (108 to 109 atoms): 39 to 454 s each on 8 vCPUs (AMD EPYC 9755).", "single points in r²SCAN, then r²SCAN+rVV10, then PBEsol, with the search for lower states, in our DFT code, 8 runs (109 atoms): 122 to 233 s each on 8 vCPUs (AMD EPYC 9755).", "single points in HSE06, then DD-PBE0, with the search for lower states, in our DFT code, 5 runs (109 atoms): 24 to 30 s each on one H100.", "relaxations of the film with the guest taken out, in r²SCAN at the searches' cutoff, in our DFT code, 3 runs (108 atoms): 124 to 145 s each on 4 vCPUs (AMD EPYC 9755).", "single points in HSE06, then DD-PBE0, with the search for lower states, in our DFT code, 3 runs (109 atoms): 461 to 498 s each on 16 vCPUs (Intel Xeon 6975P-C)."]}